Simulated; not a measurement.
{"formula": "Tl3AuO6", "space_group": "P-1", "property": "Bader charges", "method": {"name": "r²SCAN, with Bader's analysis of the density", "program": "our DFT code", "known_error": "In our tests on over 100 crystals, our DFT code's and VASP's mean charges of an element differed by 0.01 e in the median, and by about 0.3 e at most, in perchlorates, where our DFT code's match a calculation with all the electrons."}, "notes": ["Sites are numbered by element in the order of the structure's list, and are given only where an element's atoms differ by 0.05 e or more.", "A Bader charge is not an oxidation state: in a salt it's usually smaller, and in an alloy it also counts how the atoms share the space.", "Our own script averages the atoms' charges, and gives any maximum of the density on a bond between two like atoms of a non-metal or metalloid to those atoms.", "Electrons between the atoms, as in an electride, count as an atom's unless the density has a maximum there.", "The values leave out spin–orbit coupling."], "caution": "The crystal's structure or ground state is in some doubt; see the notes after the results.", "values": {"mean_charges_e": {"Tl": 1.63, "Au": 1.18, "O": -1.01}, "charges_of_unlike_sites_e": {"O1": -0.98, "O2": -1.0, "O3": -1.06}, "mean_basin_volumes_Å3": {"Tl": 15.7, "Au": 17.2, "O": 12.1}}, "structure": {"cell": {"a": 3.526, "b": 5.57, "c": 7.13, "alpha": 89.91, "beta": 101.6, "gamma": 90.67}, "sites": [["Tl", "1a", 0, 0, 0], ["Tl", "2i", 0.3749, 0.475, 0.7321], ["Au", "1b", 0, 0, 0.5], ["O", "2i", 0.1127, 0.8083, 0.282], ["O", "2i", 0.186, 0.3152, 0.4161], ["O", "2i", 0.4752, 0.7451, 0.9582]], "relaxed_in": "r²SCAN", "starting_structure": "a calculated one, made by putting other elements into a structure from the Materials Project or the Crystallography Open Database and relaxing it with the learned potential PET-OMat"}, "ground_state": {"method": "r²SCAN", "program": "our DFT code", "energy_above_hull_meV_per_atom": 24, "magnetic_order": "none"}, "notes_on_the_results": {"notes": ["The remaining notes are on the crystal's structure and ground state.", "The ground state's bands, in r²SCAN, touch or overlap only slightly, and that functional can close a real gap."]}, "run_times": {"this_property": ["Our DFT code, r²SCAN single point with Bader charges (10 atoms, 700 k-points): 32 s on 16 vCPUs (Intel Xeon)."]}}